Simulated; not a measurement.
{"formula": "Li2Ba2SbAs", "space_group": "P-6m2", "property": "point defect", "of": {"defect": "interstitial H"}, "method": {"name": "r²SCAN+rVV10 supercell at one k-point, searched from several starting structures in PBEsol, corrected for its size, and set against HSE06's band edges", "program": "VASP 6.6.1, with our DFT code for the band edges and the permittivity, and pydefect 0.10.1 for the correction", "known_error": "Hydrogen's levels were 0.07 eV from measured ones on average in eight semiconductors; formation energies were 0.5 eV off for Schottky and Frenkel pairs, nearly all in halides, and a like calculation of neutral oxygen vacancies was 0.8 eV off."}, "notes": ["Charges from +1 to −1 were calculated, in a supercell of 48 atoms whose images lie 9.5 Å apart. There, at one mean-value k-point, away from Γ, VASP relaxed eleven defect structures with PBEsol, and then, with r²SCAN+rVV10, the best at each charge that the defect held. A relaxation stops, often at its first step in the second functional, once it is predicted to gain under 4 meV more in the first or 8 meV in the second, and that gain is counted. One that runs out of steps may have up to 50 meV left. The size correction (after Kumagai and Oba) uses a static permittivity of 17 to 29 by axis.", "H₂ is taken as no richer than at 1000 K and 1 bar, and all else is at 0 K.", "Only its likeliest places were calculated, so a lower one may have been missed. Only the nearest neighbours are listed, so longer bonds may be left out.", "The remaining notes are on the crystal's structure and ground state.", "Without spin–orbit coupling, a narrow gap in r²SCAN+rVV10 of a compound of Sb, Te, Hg or Tl can be too wide as well as too narrow.", "With spin–orbit coupling a gap in r²SCAN+rVV10 is usually too narrow, so it needn't be nearer the real one than the gap without."], "caution": "Some of these results are doubtful; see the notes after them.", "structure": {"cell": {"a": 4.76, "c": 8.955}, "sites": [["Li", "1a", 0, 0, 0], ["Li", "1d", "1/3", "2/3", 0.5], ["Ba", "2i", "2/3", "1/3", 0.2402], ["Sb", "1b", 0, 0, 0.5], ["As", "1c", "1/3", "2/3", 0]], "relaxed_in": "r²SCAN+rVV10", "starting_structure": "a calculated one from the Open Quantum Materials Database"}, "values": {"host_band_gap_eV": 1.34, "stable_charges": [1, -1], "transition_levels": [{"charges": "+1/-1", "above_valence_band_eV": 0.4, "below_conduction_band_eV": 0.94}], "formation_energy_with_fermi_level_at_valence_band_top_eV": {"+1": 0.65, "-1": 1.46}, "formation_energy_with_fermi_level_in_mid_gap_eV": 0.78, "growth_for_these_energies": {"favours_the_defect": "most", "chemical_potentials_from_elements_at_0_K_eV": {"H": -0.71}, "in_equilibrium_with": ["H₂ gas at 1000 K and 1 bar"]}}, "ground_state": {"method": "r²SCAN+rVV10", "program": "our DFT code", "energy_above_hull_meV_per_atom": 14, "magnetic_order": "none"}, "notes_on_the_results": {"notes": ["Aligned by the mean electrostatic potential, HSE06's valence-band top lies 0.20 eV below r²SCAN+rVV10's, and its conduction-band bottom 0.12 eV above r²SCAN+rVV10's, whose gap is 1.03 eV with the supercell's settings. These values leave out spin–orbit coupling, which narrows the ground state's gap by 0.16 eV. Unless it is said below, a deep level stays put while those edges move, so its depth changes by that edge's shift.", "The level (+1/−1) takes more than one electron at once (negative U), and there the charge 0 lies 0.31 eV higher with its hole self-trapped (and its self-interaction taken out).", "At a charge of +1, it has 1 As at 1.56 Å. At a charge of −1, it has 1 Li at 1.75 Å and 3 Ba at 2.54 Å.", "These further numbers aren't settled. The distortion that traps the hole costs 0.51 eV, so that its light would peak at 0.74 eV.", "With the Fermi level at the valence-band top, the formation energy is 1.36 eV at a charge of 0. By these runs that charge is never stable."]}, "run_times": {"this_property": ["Our DFT code, r²SCAN single point, 2 runs (6 atoms): 8 s (75 k-points) and 16 s (320 k-points) on 4 vCPUs (Intel Xeon).", "Our DFT code, r²SCAN single point with band energies, 3 runs (6 atoms): from 9 s (75 k-points, bands at 18 k-points) to 17 s (75 k-points, bands at 56 k-points) on 4 vCPUs (Intel Xeon), summing to 39 s.", "Our DFT code, HSE06 single point with band energies (6 atoms, 108 k-points, bands at 1 k-point): 53 s on 16 vCPUs (Intel Xeon).", "Our DFT code, r²SCAN DFPT Γ-point phonons, permittivity and Born charges with their ground state (6 atoms, 196 k-points, further k-points of its own for the field's response): 49 s on 16 vCPUs (Intel Xeon).", "pydefect, finite-size charge corrections, 19 runs: 2 to 4 s each on 4 vCPUs, summing to 44 s.", "Its runs, timed or not, include those on the perfect crystal, and any on an element, but not those behind its hull of competing phases."]}}